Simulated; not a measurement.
{"formula": "NbV2Al", "space_group": "P4/mmm", "property": "band gap", "method": {"name": "HSE06, without phonons or spin–orbit coupling", "program": "dft", "known_error": "In our tests HSE06 closed several narrow gaps, of up to 0.3 eV, and an optical one of 0.75 eV. A zero can also be false where the real crystal has a lower symmetry."}, "notes": ["The remaining notes are on the crystal's structure and ground state.", "r²SCAN can give a metal moments that are too large, or that the real one lacks, and can choose the wrong order.", "r²SCAN's large moments on V made several metals' volumes over 5% too large in our tests."], "structure": {"cell": {"a": 4.342, "c": 3.293}, "sites": [["Nb", "1a", 0, 0, 0], ["V", "2e", 0, 0.5, 0.5], ["Al", "1c", 0.5, 0.5, 0]], "relaxed_in": "r²SCAN", "starting_structure": "a calculated one from the Alexandria database"}, "values": {"band_gap_eV": 0.0}, "ground_state": {"method": "r²SCAN", "program": "dft", "energy_above_hull_meV_per_atom": 76, "band_gap_eV": 0.0, "magnetic_order": "antiferromagnetic"}, "notes_on_the_results": {"notes": ["The remaining notes are on the crystal's structure and ground state.", "The crystal lies 76 meV per atom above another structure of this formula, one built by analogy with a form of Mn₂NbAl, in space group Fm-3m."]}, "run_times": {"this_property": ["HSE06 single point with band energies (8 atoms, 108 k-points, bands at 5 k-points, spin-polarised): 31 s on 16 vCPUs (AMD EPYC).", "HSE06 single point (8 atoms, 108 k-points, spin-polarised): 31 s on 16 vCPUs (AMD EPYC).", "Together these used 17 vCPU-minutes."]}}